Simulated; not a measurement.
{"material": "amorphous SiO₂/largely crystalline HfO₂ with an oxide layer of Tc", "family": "dipole layers between amorphous silica and largely crystalline hafnia", "design": {"dopant": "Tc", "codopant": null, "share": 50}, "added_cations_1e14_per_cm2": {"Tc": 7.26}, "method": "Learned potentials made this structure. NEP89 quenched the two films, and PET-MAD relaxed them, and then, with every mass set to 25 u, melted the middle of the stack at 5000 K, held it at 3200 K for 4.5 ps, cooled it to 1400 K in 9 ps and then to 100 K, and relaxed it. r²SCAN at 500 eV (PAW, Γ point, dipole correction) then relaxed it for up to 12 steps, towards 0.12 eV/Å. Atoms tagged 0 stayed where the potentials put them, and those tagged 2 moved as one body. The undoped stacks' and crystalline oxides' values were calculated beforehand in the DFT code, with the same PAW files. A threshold shift is the vacuum step of a blank, which is the same stack with a layer of HfO₂, less this stack's. In trials with Tc alone, no chain of bonds joined the silica to the hafnia in 8 of 11 cells. The shift of such a cell is that of two separate faces with the oxide between them, and not of a bonded gate stack.", "check_against_measurements": "This method missed its check: for six elements, differences between mean shifts were 0.32 V off, where 0.25 was allowed and predicting no change gives 0.44. That supports a large change's direction, and not its size. The other quantities are unchecked. No measured shift was compared for Tc.", "limits": "There is no silicon channel, gate metal or fixed charge, and the layer was put at the interface by hand. The potentials have no explicit long-range electrostatics. PET-MAD's energies favour large dipoles more than r²SCAN's do, so it probably exaggerates differences between layers. The slab's free faces can set its gap. The melt's height is fixed by an assumed volume for each oxide, which the added thickness mostly repeats.", "note": "This is one small glass. Its step scatters from glass to glass by 0.6 to 1.2 V, depending on the layer, so only the mean of many is a prediction. A state's shares are as the DFT code divides it among the atoms, and another division would give other shares.", "zero_of_the_shifts": "The blank only adds HfO₂ to HfO₂, which should shift nothing, yet its vacuum step lies 0.26 ± 0.05 V from that of the stack with no layer, for an unknown cause. So the zero of these shifts is unsure by about that much, and those from the blank were mostly more negative than the measured ones.", "left_out_of_the_mean_because": "the gap was under 0.2 eV", "r2SCAN": {"vacuum_step_hafnia_less_silica_eV": -2.735, "slab_gap_eV": 0.008, "highest_filled_state_shares": {"Si": 0.04, "O": 0.96, "Hf": 0.0, "Tc": 0.0}, "lowest_empty_state_shares": {"Si": 0.0, "O": 0.44, "Hf": 0.03, "Tc": 0.53}, "threshold_shift_V": 1.317, "largest_force_left_eV_per_angstrom": 0.119, "dopants": {"Tc": {"effective_coordination_number": 3.96, "oxygen_bond_angstrom": 1.733, "share_of_its_oxygens_on_Si": 0.06, "share_of_its_oxygens_on_Hf": 0.41}}, "Si_O_Si_bridges": 45, "oxygens_on_one_Si": 6, "O_O_bonds": 0}, "structure_from_the_learned_potentials": {"cell_angstrom": [10.5, 10.5, 33.0], "elements": "Si O O Si Si Si Si O O Si Si O Si O O O O O O Si O O Si O O O O Si O Si O Si O O O O O O Si O O O Si O Si O Si Si O Si O Si Si O O Si O O O O O O O Si O Si O O O O O O O O O Hf Hf Hf O O O Hf O Hf O Hf O Hf Hf Hf O O O Hf O O Hf Hf O O Hf Hf O O O Hf O O Hf O O Hf O O O O O Hf Hf O O Hf O O Hf O O Hf Hf O O O O O O O O O O O Hf O O O O O Tc Tc O O O O O O Tc O O O Tc O O O O Tc O O Tc O O O O O O Tc Tc O O O O O", "tags": "000110000011010101110110011001011111011101001111100011011110010010101010121212222212222122112112112121211122111211212122112212222111211211211122111111111111111111111111111111111111", "positions_angstrom": [[0.76, 0.581, 6.152], [4.452, 4.374, 8.318], [8.65, 3.185, 7.041], [2.639, 4.447, 12.411], [8.513, 5.292, 10.085], [4.683, 7.5, 6.851], [5.706, 1.906, 6.244], [0.191, 9.733, 6.858], [2.17, 0.05, 5.499], [8.631, 1.666, 6.452], [6.631, 7.444, 12.612], [3.897, 7.35, 10.893], [9.533, 9.768, 8.001], [8.949, 4.334, 13.054], [4.379, 6.017, 6.238], [8.028, 7.937, 13.299], [1.183, 1.844, 7.077], [1.629, 10.241, 11.336], [6.769, 5.822, 12.537], [5.751, 9.885, 11.113], [5.341, 3.475, 5.98], [5.691, 10.05, 9.508], [6.418, 1.516, 13.059], [3.704, 10.429, 7.754], [3.813, 7.754, 8.207], [4.276, 9.972, 11.786], [7.562, 4.181, 10.771], [9.352, 4.511, 7.645], [2.787, 3.875, 6.341], [10.142, 5.307, 12.499], [4.206, 8.718, 5.861], [7.453, 4.361, 12.372], [10.239, 9.941, 9.444], [6.61, 3.118, 12.915], [6.5, 8.456, 11.344], [8.054, 3.201, 16.299], [7.197, 1.58, 5.701], [5.155, 7.596, 13.291], [3.206, 4.328, 9.425], [3.443, 6.236, 18.686], [8.646, 0.603, 7.694], [3.424, 4.098, 11.021], [1.56, 3.396, 7.288], [2.054, 3.38, 8.834], [2.986, 7.312, 9.537], [1.018, 4.553, 12.195], [9.636, 8.02, 13.037], [2.784, 9.973, 12.449], [1.629, 8.168, 9.759], [7.62, 7.162, 8.0], [9.89, 1.242, 5.458], [4.726, 0.668, 8.784], [3.731, 7.307, 12.532], [2.496, 0.451, 13.69], [8.622, 8.436, 7.997], [0.666, 9.217, 10.542], [7.54, 6.502, 9.509], [3.999, 1.547, 9.895], [4.956, 1.278, 13.6], [9.582, 4.357, 9.241], [0.354, 4.46, 7.009], [10.122, 8.545, 11.597], [4.675, 0.869, 5.524], [4.265, 4.461, 6.693], [9.75, 0.052, 18.189], [3.661, 10.243, 6.129], [2.512, 5.801, 9.315], [8.454, 5.859, 7.416], [10.333, 6.607, 13.453], [5.608, 1.663, 7.861], [9.486, 5.987, 11.17], [6.298, 7.531, 7.113], [4.774, 5.168, 23.757], [6.385, 1.578, 27.539], [9.768, 10.455, 21.894], [4.947, 1.577, 26.014], [9.026, 4.006, 20.054], [10.202, 5.072, 26.009], [6.059, 10.326, 25.727], [8.83, 5.071, 27.477], [3.533, 6.832, 25.534], [10.197, 1.576, 26.01], [6.808, 10.035, 22.49], [4.944, 8.578, 26.019], [3.531, 10.33, 25.531], [7.532, 10.325, 27.111], [8.791, 3.316, 25.526], [3.301, 6.998, 23.29], [7.535, 6.824, 27.112], [7.536, 3.321, 27.109], [7.376, 1.778, 23.389], [7.418, 7.257, 21.948], [3.574, 8.582, 27.491], [0.804, 1.603, 22.18], [2.237, 5.128, 23.681], [8.785, 6.826, 25.527], [3.252, 3.363, 23.436], [3.296, 10.122, 23.323], [1.133, 8.577, 27.538], [9.934, 5.034, 23.849], [2.282, 6.826, 27.116], [8.579, 3.412, 23.413], [6.068, 3.325, 25.718], [9.139, 2.521, 18.933], [7.405, 1.09, 14.327], [8.574, 0.033, 23.45], [0.818, 3.324, 25.718], [6.391, 5.072, 27.539], [0.491, 8.788, 21.955], [1.8, 10.355, 21.94], [2.639, 8.421, 12.966], [2.284, 3.324, 27.113], [4.843, 1.335, 23.842], [8.766, 8.493, 19.866], [0.811, 6.826, 25.725], [4.551, 8.574, 23.991], [0.809, 10.327, 25.725], [8.768, 6.707, 23.448], [2.28, 10.328, 27.115], [8.826, 8.576, 27.482], [2.494, 6.244, 21.456], [2.989, 7.756, 20.005], [3.575, 1.577, 27.488], [3.54, 3.323, 25.53], [3.454, 1.868, 14.63], [6.06, 6.827, 25.728], [1.138, 5.074, 27.539], [10.196, 8.577, 26.011], [4.951, 5.074, 26.015], [9.458, 8.64, 23.788], [4.971, 3.218, 22.182], [1.156, 8.312, 20.194], [8.782, 10.327, 25.525], [4.385, 0.37, 21.625], [0.193, 4.954, 20.073], [6.386, 8.576, 27.542], [2.296, 1.56, 23.675], [1.85, 8.392, 23.525], [1.133, 1.58, 27.54], [1.963, 3.308, 21.901], [0.932, 5.09, 21.93], [1.027, 9.323, 16.502], [3.579, 5.075, 27.484], [8.825, 1.571, 27.484], [3.179, 5.867, 12.96], [2.889, 1.363, 16.512], [7.548, 7.392, 20.17], [5.933, 4.795, 22.261], [5.486, 2.367, 15.88], [6.691, 0.56, 11.797], [7.949, 5.818, 19.507], [0.577, 2.403, 17.23], [9.543, 0.729, 15.718], [1.824, 0.461, 18.458], [5.889, 1.061, 22.192], [4.65, 10.022, 16.435], [6.557, 1.677, 20.802], [9.917, 1.635, 23.872], [10.004, 9.598, 15.826], [0.696, 1.801, 20.213], [5.526, 4.321, 18.363], [4.708, 1.15, 18.585], [8.815, 8.598, 16.468], [3.865, 4.578, 18.137], [3.778, 8.355, 21.707], [9.838, 3.295, 21.873], [7.123, 1.846, 15.994], [7.438, 3.928, 21.567], [10.203, 9.13, 14.084], [2.876, 3.379, 13.579], [7.213, 0.782, 17.275], [7.332, 5.15, 23.617], [3.006, 3.469, 19.071], [3.698, 0.189, 17.664], [0.289, 1.364, 18.52], [3.482, 4.322, 16.501], [6.131, 7.978, 19.496], [5.374, 5.794, 21.065], [3.497, 9.176, 18.642], [10.196, 6.825, 22.072]]}, "structure_after_r2SCAN": {"cell_angstrom": [10.5, 10.5, 33.0], "elements": "Si O O Si Si Si Si O O Si Si O Si O O O O O O Si O O Si O O O O Si O Si O Si O O O O O O Si O O O Si O Si O Si Si O Si O Si Si O O Si O O O O O O O Si O Si O O O O O O O O O Hf Hf Hf O O O Hf O Hf O Hf O Hf Hf Hf O O O Hf O O Hf Hf O O Hf Hf O O O Hf O O Hf O O Hf O O O O O Hf Hf O O Hf O O Hf O O Hf Hf O O O O O O O O O O O Hf O O O O O Tc Tc O O O O O O Tc O O O Tc O O O O Tc O O Tc O O O O O O Tc Tc O O O O O", "tags": "000110000011010101110110011001011111011101001111100011011110010010101010121212222212222122112112112121211122111211212122112212222111211211211122111111111111111111111111111111111111", "positions_angstrom": [[0.76, 0.581, 6.152], [4.452, 4.374, 8.318], [8.65, 3.185, 7.041], [2.688, 4.514, 12.426], [8.56, 5.322, 10.104], [4.683, 7.5, 6.851], [5.706, 1.906, 6.244], [0.191, 9.733, 6.858], [2.17, 0.05, 5.499], [8.631, 1.666, 6.452], [6.706, 7.575, 12.67], [3.962, 7.444, 10.876], [9.533, 9.768, 8.001], [8.965, 4.428, 13.104], [4.379, 6.017, 6.238], [8.085, 8.08, 13.392], [1.183, 1.844, 7.077], [1.674, 10.317, 11.302], [6.843, 5.961, 12.56], [5.829, 10.037, 11.219], [5.341, 3.475, 5.98], [5.727, 10.186, 9.608], [6.522, 1.663, 13.219], [3.704, 10.429, 7.754], [3.813, 7.754, 8.207], [4.329, 10.15, 11.835], [7.596, 4.247, 10.832], [9.352, 4.511, 7.645], [2.787, 3.875, 6.341], [10.173, 5.388, 12.549], [4.206, 8.718, 5.861], [7.473, 4.473, 12.422], [10.229, 9.93, 9.455], [6.564, 3.269, 12.978], [6.58, 8.611, 11.418], [8.319, 3.646, 16.255], [7.197, 1.58, 5.701], [5.202, 7.703, 13.302], [3.199, 4.358, 9.424], [3.567, 7.092, 19.488], [8.646, 0.603, 7.694], [3.411, 4.103, 11.018], [1.56, 3.396, 7.288], [2.054, 3.38, 8.834], [3.0, 7.347, 9.554], [1.061, 4.617, 12.308], [9.703, 8.143, 13.162], [2.811, 10.049, 12.426], [1.641, 8.189, 9.814], [7.62, 7.162, 8.0], [9.89, 1.242, 5.458], [4.726, 0.668, 8.784], [3.8, 7.386, 12.513], [2.524, 0.522, 13.68], [8.622, 8.436, 7.997], [0.681, 9.264, 10.572], [7.573, 6.524, 9.521], [3.91, 1.516, 9.881], [5.13, 1.275, 13.888], [9.582, 4.357, 9.241], [0.354, 4.46, 7.009], [10.183, 8.659, 11.713], [4.675, 0.869, 5.524], [4.265, 4.461, 6.693], [9.928, 1.194, 18.491], [3.661, 10.243, 6.129], [2.519, 5.831, 9.352], [8.454, 5.859, 7.416], [10.352, 6.693, 13.498], [5.608, 1.663, 7.861], [9.564, 6.012, 11.17], [6.298, 7.531, 7.113], [4.674, 6.128, 24.429], [6.26, 2.546, 28.198], [9.672, 11.414, 22.544], [4.822, 2.545, 26.672], [8.959, 4.973, 20.623], [10.078, 6.041, 26.668], [5.934, 11.294, 26.386], [8.705, 6.039, 28.136], [3.408, 7.801, 26.193], [10.072, 2.545, 26.669], [6.716, 10.998, 23.137], [4.82, 9.546, 26.678], [3.406, 11.298, 26.19], [7.407, 11.294, 27.77], [8.666, 4.285, 26.185], [3.21, 7.976, 23.951], [7.41, 7.793, 27.771], [7.411, 4.29, 27.768], [7.259, 2.764, 24.006], [7.421, 8.293, 22.588], [3.449, 9.55, 28.15], [0.724, 2.572, 22.724], [2.145, 6.09, 24.34], [8.66, 7.795, 26.186], [3.135, 4.315, 24.091], [3.2, 11.095, 23.98], [1.008, 9.546, 28.197], [9.818, 5.983, 24.504], [2.157, 7.795, 27.775], [8.531, 4.367, 24.041], [5.943, 4.293, 26.377], [9.205, 3.579, 19.475], [7.635, 1.432, 14.437], [8.496, 1.009, 24.099], [0.694, 4.293, 26.377], [6.266, 6.041, 28.198], [0.43, 9.758, 22.565], [1.724, 11.311, 22.598], [2.699, 8.5, 12.934], [2.159, 4.293, 27.772], [4.728, 2.266, 24.49], [8.786, 9.542, 20.505], [0.686, 7.795, 26.384], [4.459, 9.541, 24.648], [0.684, 11.296, 26.384], [8.709, 7.692, 24.095], [2.155, 11.296, 27.774], [8.701, 9.545, 28.141], [2.46, 7.202, 22.118], [2.96, 8.681, 20.653], [3.45, 2.546, 28.147], [3.416, 4.292, 26.189], [3.486, 1.904, 14.621], [5.935, 7.796, 26.387], [1.014, 6.042, 28.198], [10.071, 9.546, 26.67], [4.826, 6.042, 26.674], [9.368, 9.617, 24.46], [4.904, 4.164, 22.871], [1.128, 9.261, 20.837], [8.657, 11.296, 26.184], [4.3, 1.356, 22.26], [0.132, 5.936, 20.713], [6.261, 9.544, 28.2], [2.17, 2.533, 24.307], [1.766, 9.354, 24.182], [1.008, 2.548, 28.199], [1.89, 4.277, 22.531], [0.874, 6.06, 22.528], [1.291, 9.633, 16.706], [3.454, 6.044, 28.142], [8.7, 2.54, 28.143], [3.26, 5.938, 12.923], [3.062, 1.587, 16.576], [7.557, 8.446, 20.804], [5.862, 5.73, 22.963], [5.698, 2.843, 15.961], [6.742, 0.712, 11.932], [7.966, 6.889, 20.148], [0.692, 3.582, 17.802], [10.194, 1.148, 15.705], [2.048, 1.534, 18.838], [5.808, 2.008, 22.824], [4.969, 10.395, 17.073], [6.453, 2.623, 21.417], [9.799, 2.612, 24.512], [10.343, 9.981, 15.914], [0.698, 2.63, 20.765], [5.75, 5.234, 19.475], [4.819, 1.919, 18.784], [9.054, 9.386, 16.806], [4.109, 5.428, 19.055], [3.696, 9.362, 22.355], [9.756, 4.222, 22.472], [7.324, 2.32, 16.048], [7.368, 4.931, 22.214], [10.307, 9.199, 14.261], [3.027, 3.465, 13.599], [7.48, 1.285, 17.348], [7.232, 6.117, 24.285], [3.194, 4.317, 19.935], [3.886, 0.782, 17.996], [0.521, 2.378, 18.96], [3.905, 5.144, 17.411], [6.131, 9.019, 20.14], [5.32, 6.818, 21.835], [3.478, 10.011, 19.196], [10.168, 7.797, 22.767]]}, "run_times": ["melt and quench of 2 cells with the learned potential PET-MAD, 64 runs (180 atoms): 2,883 to 8,793 s each on 4 vCPUs (AMD EPYC, Intel Xeon).", "r²SCAN relaxation, 114 runs (180 atoms): 167 to 1,161 s each on 16 vCPUs (AMD EPYC, Intel Xeon).", "HSE06 single point, 4 runs (180 atoms): 916 to 1,909 s each on 16 vCPUs (AMD EPYC, Intel Xeon).", "r²SCAN relaxation (180 atoms): 895 s on 16 vCPUs (AMD EPYC)."]}